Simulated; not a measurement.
{"film": "amorphous In₂O₃", "defect": "an oxygen vacancy", "method": "Plane-wave PAW DFT in VASP 6.6.1, with the potentials In_d, Ga_d_GW, Zn, O and H, at 450 eV, in a periodic amorphous cell of about 72 metal atoms, made self-consistent at the one k-point (¼, ¼, ¼). Each run begins with a rough one in PBEsol, which in a charged cell gives a BRMIX warning, as it starts from neutral atoms. Every run is a single point at a structure that r²SCAN relaxed in our DFT code, in a cell that a learned potential had quenched. A defect's structure is a minimum from a search about one site. It needn't be the lowest there, nor its charge the stable one. The cell has one defect for about 100 O, and a uniform background cancels any charge. Its O are matched to the perfect film's by the least movement, which also names any vacant site, and a distance from the defect is from the nearest of that site and its H. The O K edge is the absorption of X-rays by one O's 1s electron, in the dipole approximation, as the mean of three polarisations. The cell is made self-consistent, without spin, with a whole 1s electron or half of one taken from that O and from the cell, in the meta-GGA r²SCAN or LAK. With that density held, the empty levels are found at four special k-points. A line's energy is its level, plus the cost in total energy of the whole hole in the same functional, plus one constant for each method, which puts crystalline ZnO's highest peak at 537.6 eV, the median of seven published spectra, which span 1.1 eV. Lines are Gaussians, 1 eV wide at half height, and there are no vibrations or excitations of a second electron. Everything is for 528 to 548 eV. The edge is where the cross-section first reaches 0.25 Mb, the mean energy is weighted by it, and a peak is a maximum that stands out by 3% of the highest. An initial-state shift is the depth of r²SCAN's 1s level with no hole, less the mean in the perfect cell. For that, the levels of the half of the atoms that lie furthest from the defect are aligned with the perfect cell's. The O is the hydroxyl's, or at a vacancy the one within 4 Å whose level the vacancy changes most, up or down. It's compared with the O at the same site of the perfect film. A film's spectrum would be the mean over all its O. In, Ga and Zn count as bonded to O within 2.65, 2.35 and 2.5 Å, and to H within 2.45, 2.2 and 2.25, and H to O within 1.3.", "film's_making": "The film is modelled by 7 cubic, periodic and stoichiometric cells of 180 atoms, with no surface and no hydrogen of their own. A learned potential cooled each from a melt, at 30 K/ps from 1,900 to 700 K, at no pressure. Most compositions were cooled more slowly, but those like this one then tend to crystallise. 5 more of this film's cells were dropped for beginning to crystallise. r²SCAN relaxed the cells to zero pressure, though a cube keeps a shear stress of about 1 GPa, and aged them: it put a vacancy (neutral, and +2) or a proton at each O, or a hydride beside each metal atom, relaxed, undid that and relaxed again, and kept any form that was over 0.04 eV lower with no O–O or metal–metal bond. A wider search can still find lower ones. A sputtered or ALD film isn't made so, and its structure may differ.", "known_errors": "At three sites in r²SCAN with a whole hole, a 3×3×3 mesh in place of the four k-points changed the cross-section by 1% on average, and moved the edge and peaks by at most 0.1 eV, though a faint peak can come or go. No larger cell was tried, and no second code has repeated a spectrum.", "lab_check": "Six measured peaks of crystalline β-Ga₂O₃, In₂O₃ and Mg(OH)₂ were compared with our nearest ones. On the scale that we had fixed beforehand, from the highest peaks of ZnO and MgO, r²SCAN's with a whole hole were 1.0 eV off on average, or 30% of the peaks' spacing, which misses our bar of 15%. That matched different peaks of MgO, so after seeing the spectra we set the scale here on ZnO alone. On it the miss is 0.5 eV (15%) with a whole hole in either functional, which is no fresh test. Half a hole does as well on the oxides, but gives no separate first peak in the hydroxide. The heights weren't checked, and we found no measured spectrum of a film like these or of a defect.", "series": "O K edges: oxygen vacancies in amorphous In₂O₃", "cell": {"name": "cell 3, site 75", "atoms_with_no_defect": "In72 O108", "side_Å": 13.46, "film's_density_g/cm³": 6.77}, "charge": "0", "metals_about_the_vacant_site_in_the_perfect_film": "In4", "atoms_within_4_Å_of_the_defect_or_described_below,_by_their_numbers_in_this_cell,_xyz_in_Å": "the vacant site: 0.00 0.00 0.00; In 6: -0.27 -0.63 -1.62; O 173: -0.62 1.46 -1.19; In 16: 1.94 -0.84 0.47; O 148: 0.84 -0.49 2.21; O 163: 2.38 1.37 0.20; In 50: -2.43 1.51 -0.23; In 34: 0.81 2.89 -0.40; In 11: -0.51 0.93 2.91; O 72: -2.23 -1.84 1.12; O 116: 1.16 -2.94 0.43; O 115: -2.33 1.36 1.79; O 113: 0.88 0.19 -3.14; O 150: -1.96 -1.39 -2.53; O 77: 2.98 -1.51 -1.28; In 33: -0.85 -3.54 0.91; O 97: -0.75 3.58 0.83; O 108: 1.52 2.18 2.85", "about_this_form": ["In r²SCAN this form's highest filled level lies over the conduction edge or within 0.3 eV of it, so in a larger cell the band may take its electrons.", "The film doesn't go back once this defect is undone, so its changes include a lasting rearrangement."], "O": "atom 108", "is": "the most changed O within 4 Å", "neighbours_(and_how_many_O_each_metal_has)": "In at 2.08 Å (5 O), In at 2.13 Å (5 O), In at 2.38 Å (6 O), In at 2.64 Å (6 O)", "from_the_defect_Å": 3.89, "in_the_perfect_film": "In at 2.08 Å (5 O), In at 2.08 Å (5 O), In at 2.30 Å (6 O)", "moved_from_there_Å": 0.44, "initial-state_shift_in_r²SCAN_eV": -0.03, "of_which_the_change_from_the_perfect_film_eV": 0.64, "absorption_in_the_perfect_film": {"cross-section_in_Mb_at_every_0.5_eV_from_528_eV": {"r²SCAN, whole hole": "0.00 0.00 0.01 0.05 0.11 0.22 0.39 0.54 0.64 0.75 0.74 0.65 0.58 0.59 0.63 0.59 0.57 0.65 0.76 0.75 0.65 0.57 0.54 0.55 0.55 0.47 0.41 0.42 0.41 0.37 0.38 0.38 0.34 0.31 0.33 0.32 0.30 0.31 0.36 0.42 0.44", "r²SCAN, half a hole": "0.00 0.01 0.04 0.09 0.18 0.28 0.39 0.50 0.66 0.78 0.79 0.76 0.71 0.72 0.71 0.66 0.70 0.81 0.90 0.86 0.77 0.70 0.70 0.75 0.67 0.53 0.52 0.54 0.48 0.46 0.48 0.43 0.38 0.39 0.38 0.33 0.33 0.37 0.43 0.47 0.47", "LAK, whole hole": "0.00 0.00 0.02 0.06 0.12 0.23 0.38 0.53 0.63 0.73 0.73 0.65 0.61 0.61 0.61 0.58 0.57 0.65 0.73 0.72 0.63 0.55 0.52 0.53 0.54 0.48 0.42 0.41 0.39 0.35 0.36 0.37 0.32 0.30 0.32 0.31 0.29 0.31 0.36 0.41 0.43"}, "peaks_in_eV_(and_Mb)": {"r²SCAN, whole hole": "532.7 (0.77), 535.0 (0.63), 537.2 (0.77)", "r²SCAN, half a hole": "532.7 (0.79), 537.1 (0.90), 539.5 (0.75), 541.3 (0.54)", "LAK, whole hole": "532.7 (0.75), 537.2 (0.74), 545.2 (0.32)"}, "edge_eV": {"r²SCAN, whole hole": 530.6, "r²SCAN, half a hole": 530.36, "LAK, whole hole": 530.59}, "mean_energy_eV": {"r²SCAN, whole hole": 538.14, "r²SCAN, half a hole": 538.2, "LAK, whole hole": 538.1}}, "absorption_with_the_defect": {"cross-section_in_Mb_at_every_0.5_eV_from_528_eV": {"r²SCAN, whole hole": "0.00 0.00 0.00 0.02 0.07 0.16 0.32 0.61 0.85 0.92 0.86 0.74 0.63 0.53 0.48 0.51 0.54 0.54 0.59 0.68 0.68 0.58 0.54 0.56 0.59 0.56 0.51 0.40 0.34 0.35 0.39 0.40 0.36 0.32 0.32 0.34 0.37 0.38 0.39 0.39 0.40", "r²SCAN, half a hole": "0.00 0.00 0.01 0.06 0.13 0.23 0.42 0.64 0.84 1.02 1.06 0.93 0.74 0.60 0.60 0.61 0.61 0.66 0.77 0.83 0.75 0.68 0.69 0.73 0.71 0.66 0.56 0.46 0.45 0.48 0.49 0.45 0.39 0.37 0.39 0.40 0.41 0.42 0.43 0.44 0.45", "LAK, whole hole": "0.00 0.00 0.00 0.02 0.08 0.17 0.33 0.62 0.84 0.89 0.83 0.71 0.61 0.54 0.48 0.49 0.52 0.52 0.56 0.64 0.65 0.56 0.52 0.54 0.56 0.54 0.50 0.41 0.34 0.35 0.38 0.40 0.36 0.31 0.31 0.34 0.37 0.38 0.39 0.39 0.40"}, "peaks_in_eV_(and_Mb)": {"r²SCAN, whole hole": "532.5 (0.92), 537.7 (0.70), 540.0 (0.59), 543.4 (0.40)", "r²SCAN, half a hole": "532.8 (1.07), 537.4 (0.83), 539.6 (0.73), 543.0 (0.49)", "LAK, whole hole": "532.4 (0.89), 537.8 (0.66), 540.0 (0.56), 543.4 (0.40)"}, "edge_eV": {"r²SCAN, whole hole": 530.83, "r²SCAN, half a hole": 530.56, "LAK, whole hole": 530.8}, "mean_energy_eV": {"r²SCAN, whole hole": 538.17, "r²SCAN, half a hole": 538.14, "LAK, whole hole": 538.17}}, "change_from_the_perfect_film_eV": {"edge": {"r²SCAN, whole hole": 0.23, "r²SCAN, half a hole": 0.2, "LAK, whole hole": 0.22}, "mean energy": {"r²SCAN, whole hole": 0.04, "r²SCAN, half a hole": -0.06, "LAK, whole hole": 0.07}}, "run_times": ["r²SCAN ground state, with core levels and field gradients, in VASP, 2 runs (179 to 180 atoms): 461 to 738 s each on 16 vCPUs (AMD EPYC, Intel Xeon).", "r²SCAN single point with a core hole, and its absorption at that density, in VASP, 2 runs (179 to 180 atoms): 1,450 to 1,685 s each on 16 vCPUs (Intel Xeon).", "r²SCAN single point with half a core hole, and its absorption at that density, in VASP, 2 runs (179 to 180 atoms): 2,004 to 2,099 s each on 16 vCPUs (AMD EPYC, Intel Xeon).", "LAK single point with a core hole, and its absorption at that density, in VASP, 2 runs (179 to 180 atoms): 1,940 to 1,951 s each on 16 vCPUs (Intel Xeon).", "LAK ground state, with core levels and field gradients, in VASP, 2 runs (179 to 180 atoms): 860 to 1,066 s each on 16 vCPUs (AMD EPYC, Intel Xeon)."]}